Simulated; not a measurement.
{"formula": "CaPt2In5", "space_group": "Immm", "property": "orbital make-up of the electronic states", "method": {"name": "r²SCAN, with Löwdin's projections of the states", "program": "our DFT code", "known_error": "In our tests on 61 crystals, our DFT code and VASP agreed within 0.05 eV on a centre and 1 point on a share nine times in ten, but another choice of orbitals often changes a share by 10 to 60% of itself, and typically moves a centre by 0.1 eV, or by 0.3 for an early metal's d and 0.7 for a metal's p."}, "notes": ["Our DFT code projects the states on free atoms' orbitals, made orthogonal by Löwdin's method, and our own script averages over energy, so counts and shares are approximate.", "A shell's centre is the mean energy of the middle 80% of its filled states, over all its element's atoms, and its marks are the means around their 10% and 90% points. Its count includes its share of the bonds, so a formally empty shell has one too.", "Energies are from the Fermi level, and states are counted down to −12 eV, or −17 for In 5s and In 5p. A shell may have gaps between its marks, so its centre is a mean and needn't be a level. Weight in a distant band can pull a mark far out, and the centre too.", "Densities of states are of both spins, and are converged to about 5%, except beside narrow peaks and in dips. Those at the Fermi level are averaged over about 0.1 eV, so beside a steep edge they take in its tail.", "The rest of the states lies in shells that aren't named, such as most elements' outer s, or in no orbital, as between the atoms. Most metals' empty p shells aren't projected on, so their neighbours' counts and shares take in part of that weight.", "The empty d shell of Ca is projected on for the shares, and not for the counts.", "The d shell of Ca is wide enough to take in part of the neighbours' states, so its weight at the Fermi level can be too high.", "These states are calculated without spin–orbit coupling, which would split In 5p and Pt 5d."], "structure": {"cell": {"a": 4.239, "b": 8.212, "c": 10.526}, "sites": [["Ca", "2a", 0, 0, 0], ["Pt", "4j", 0.5, 0, 0.2474], ["In", "2d", 0.5, 0, 0.5], ["In", "8l", 0, 0.1956, 0.3482]], "relaxed_in": "r²SCAN", "starting_structure": "a calculated one from the Alexandria database"}, "values": {"filled_shells": {"Pt 5d": {"electrons_per_atom": 9.1, "centre_eV": -3.45, "lower_mark_eV": -4.8, "upper_mark_eV": -2.0}, "In 5s": {"electrons_per_atom": 1.1, "centre_eV": -5.88, "lower_mark_eV": -9.3, "upper_mark_eV": -1.6}, "In 5p": {"electrons_per_atom": 2.1, "centre_eV": -3.56, "lower_mark_eV": -7.9, "upper_mark_eV": -0.6}}, "states_at_the_fermi_level_per_eV_per_atom": 0.29, "mean_states_per_eV_per_atom_in_ranges_from_the_fermi_level": {"−1.5 to 0 eV": 0.41, "−0.3 to 0 eV": 0.3, "0 to 0.3 eV": 0.28, "0 to 1.5 eV": 0.3}, "shares_at_the_fermi_level_percent": {"In 5p": 57, "Pt 5d": 15, "In 5s": 10, "Ca 3d": 9, "the rest": 9}, "states_at_the_fermi_level_per_eV_per_atom_of_its_element": {"Ca 3d": 0.2, "Pt 5d": 0.18, "In 5s": 0.047, "In 5p": 0.26}}, "ground_state": {"method": "r²SCAN", "program": "our DFT code", "energy_above_hull_meV_per_atom": 79, "magnetic_order": "none"}, "notes_on_the_results": {"notes": ["Within 1.5 eV of the Fermi level the density of states, per eV and atom and averaged over about 0.1 eV, is highest (0.49) at −1.10 eV. Within 1.5 eV of the Fermi level it is lowest (0.26) at +1.35 eV."]}, "run_times": {"this_property": ["Our DFT code, r²SCAN single point with density of states, 2 runs (8 atoms, 10×10×10 k-mesh, 17×17×17 k-mesh for the density of states): 45 to 48 s each on 16 vCPUs (AMD EPYC).", "Of these, the runs added for the analysis of the shells (methods run: r²SCAN) used 13 vCPU-minutes.", "Of these, the runs added for the analysis of the Fermi level (methods run: r²SCAN) used 12 vCPU-minutes.", "A calculation may also rest on runs that weren't added for it."]}}